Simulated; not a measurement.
{"formula": "Tb3Ru4Al12", "space_group": "P6_3/mmc", "property": "Bader charges", "method": {"name": "r²SCAN, with Bader's analysis of the density", "program": "our DFT code", "known_error": "In our tests on ten compounds of lanthanides with 4f in the core, our DFT code's charge on the lanthanide was 0.03 to 0.08 e higher than VASP's, and no other element's differed by more."}, "notes": ["Sites are numbered by element in the order of the structure's list, and are given only where an element's atoms differ by 0.05 e or more.", "A Bader charge is not an oxidation state: in a salt it's usually smaller, and in an alloy it also counts how the atoms share the space.", "Our own script averages the atoms' charges, and gives any maximum of the density on a bond between two like atoms of a non-metal or metalloid to those atoms.", "Electrons between the atoms, as in an electride, count as an atom's unless the density has a maximum there.", "The remaining notes are on the crystal's structure and ground state.", "Tb is calculated as trivalent, with its 4f electrons held in the core, so their moment and levels are left out. Its PAW file is pslibrary's, regenerated with an added f projector that was set by agreement with VASP."], "caution": "The crystal's structure or ground state is in some doubt; see the notes after the results.", "values": {"mean_charges_e": {"Tb": 1.38, "Ru": -4.48, "Al": 1.15}, "charges_of_unlike_sites_e": {"Ru1": -4.76, "Ru2": -4.38, "Al1": 1.1, "Al2": 1.34, "Al3": 0.81, "Al4": 1.25}, "mean_basin_volumes_Å3": {"Tb": 17.4, "Ru": 35.1, "Al": 10.4}}, "structure": {"cell": {"a": 8.775, "c": 9.519}, "sites": [["Tb", "6h", 0.1933, 0.3866, 0.25], ["Ru", "2a", 0, 0, 0], ["Ru", "6g", 0.5, 0, 0], ["Al", "2b", 0, 0, 0.25], ["Al", "4f", "1/3", "2/3", 0.0084], ["Al", "6h", 0.5612, 0.1224, 0.25], ["Al", "12k", 0.1624, 0.3248, 0.5766]], "relaxed_in": "r²SCAN", "starting_structure": "a calculated one from the Materials Project"}, "ground_state": {"method": "r²SCAN", "program": "our DFT code", "energy_above_hull_meV_per_atom": 0, "magnetic_order_without_4f_moments": "ferromagnetic", "kind_of_order_is_decided_in_this_method": false}, "notes_on_the_results": {"notes": ["The remaining notes are on the crystal's structure and ground state.", "The magnetic order is undecided, since the lowest states are too close to rank with confidence. DFT often gives a metal weak moments, outside its 4f shells, that the real one lacks, so this one's may not be real. In the real crystal, ordered 4f spins can induce such weak moments, and set their order."]}, "run_times": {"this_property": ["Our DFT code, r²SCAN single point with Bader charges (38 atoms, 6×6×6 k-mesh, spin-polarised): 2.2 min on 16 vCPUs (AMD EPYC)."]}}